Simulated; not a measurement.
{"formula": "RbGeSbO5", "space_group": "Pna2_1", "property": "spin–orbit splittings at the band edges", "method": {"name": "r²SCAN with spin–orbit coupling", "program": "dft", "known_error": "In our tests on 11 semiconductors with no atom heavier than tellurium, r²SCAN's split-off energies were typically 5% under the measured ones (in Carrier and Wei, arXiv:cond-mat/0403409), while its gaps are usually too narrow, and its spin splittings have had only one test against measurement (Sakano et al., arXiv:1205.3005)."}, "notes": ["The bands, and so the gap, were made self-consistent with spin–orbit coupling, with no atom moved.", "Coordinates of k are in the reciprocal axes of the conventional cell.", "The remaining notes are on the crystal's structure and ground state.", "The gap in r²SCAN is typically 20 to 30% too narrow, by our tests."], "values": {"r²SCAN_gap_without_the_coupling_eV": 3.2, "r²SCAN_gap_with_the_coupling_eV": 3.2, "valence_top_at": "near k = (0.5, 0.5, 0.12)", "conduction_bottom_at": "Γ", "valence_spin_splitting_meV": 0, "conduction_spin_splitting_meV": 0, "conduction_spin_splitting_coefficient_α_eV_Å": "under 0.05"}, "structure": {"cell": {"a": 13.428, "b": 6.727, "c": 10.818}, "sites": [["Rb", "4a", 0.1102, 0.1962, 0], ["Rb", "4a", 0.1139, 0.7774, 0.2443], ["Ge", "4a", 0.0006, 0.3198, 0.3159], ["Ge", "4a", 0.1807, 0.0087, 0.5648], ["Sb", "4a", 0.119, 0.5053, 0.5638], ["Sb", "4a", 0.2465, 0.7556, 0.817], ["O", "4a", 0.0084, 0.5394, 0.6803], ["O", "4a", 0.014, 0.4918, 0.4351], ["O", "4a", 0.103, 0.8346, 0.8353], ["O", "4a", 0.1045, 0.213, 0.5971], ["O", "4a", 0.1095, 0.8001, 0.5258], ["O", "4a", 0.109, 0.1772, 0.2994], ["O", "4a", 0.2211, 0.5475, 0.6907], ["O", "4a", 0.2224, 0.4662, 0.4381], ["O", "4a", 0.233, 0.5513, 0.945], ["O", "4a", 0.2372, 0.4567, 0.1869]], "relaxed_in": "r²SCAN", "starting_structure": "a measured one from the Crystallography Open Database"}, "ground_state": {"method": "r²SCAN", "program": "dft", "energy_above_hull_meV_per_atom": 0, "magnetic_order": "none"}, "notes_on_the_results": {"notes": ["Without the coupling, neither edge is a threefold level that lies clear of the other bands, so no split-off energy is given.", "Spins at the valence edge: the band's two branches lie within 1 meV of each other. The edge lies 0.073 Å⁻¹ from the zone-boundary point k = (0.5, 0.5, 0), where time reversal makes them meet, and 11 meV higher than the band there. That is more than the splitting, so the edge has been moved by something else, and no linear coefficient describes it.", "Spins at the conduction edge: the band's two branches lie within 1 meV of each other. Near Γ they have no splitting that is linear in k, or one with a coefficient under 0.05 eV Å."]}, "run_times": {"this_property": ["r²SCAN+SOC single point with band energies (64 atoms, 12 k-points, with a search for the band edges over many further k-points): 20 min on 16 vCPUs (Intel Xeon)."]}}